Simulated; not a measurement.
{"formula": "AgCu2SbS4", "space_group": "I-42m", "property": "point defect", "of": {"defect": "Mg on Cu's site"}, "method": {"name": "HSE06 supercell at one k-point, with the atoms held where r²SCAN left them after a search in PBEsol, and corrected for its size", "program": "VASP 6.6.1, with our DFT code for the band gap and the permittivities, and pydefect 0.10.1 for the correction", "known_error": "Twenty donors' levels were 0.13 eV from measured ones on average, but the eight deeper than 0.1 eV were 0.3 off and the worst 1.2; those tests had no host whose gap r²SCAN closes."}, "notes": ["Charges from +1 to −1 were calculated, in a supercell of 48 atoms whose images lie 10.3 Å apart. There, at one mean-value k-point, away from Γ, VASP relaxed ten defect structures with PBEsol, and then, with r²SCAN, the best at each charge that the defect held. A relaxation stops, often at its first step in the second functional, once it is predicted to gain under 4 meV more in the first or 8 meV in the second, and that gain is counted. One that runs out of steps may have up to 50 meV left. The size correction (after Kumagai and Oba) uses a static permittivity of 14.9 to 19.5 by axis, from our DFT code's perturbation theory with r²SCAN. That functional gives this crystal next to no gap, so the permittivity is a rough one, from a coarse k-mesh that avoids the points of high symmetry.", "Only the nearest neighbours are listed, so longer bonds may be left out.", "The values leave out spin–orbit coupling.", "The remaining notes are on the crystal's structure and ground state.", "r²SCAN puts Cu's and Ag's filled d levels too high, so such a compound's gap is typically 0.6 to 1.1 eV too narrow, and can close."], "caution": "Some of these results are doubtful; see the notes after them.", "structure": {"cell": {"a": 5.579, "c": 10.71}, "sites": [["Ag", "2a", 0, 0, 0], ["Cu", "4d", 0, 0.5, 0.25], ["Sb", "2b", 0, 0, 0.5], ["S", "8i", 0.2402, 0.2402, 0.3603]], "relaxed_in": "r²SCAN", "starting_structure": "a calculated one from the Alexandria database"}, "values": {"host_band_gap_eV": 0.71, "stable_charges": [1, 0], "further_charges_may_be_stable": true, "transition_levels": [{"charges": "+1/0", "above_valence_band_eV": null, "below_conduction_band_eV": null}]}, "ground_state": {"method": "r²SCAN", "program": "our DFT code", "energy_above_hull_meV_per_atom": 18, "magnetic_order": "none"}, "notes_on_the_results": {"notes": ["VASP then ran HSE06 on two of the defect's structures and on the perfect cell, with the atoms held. Those are the states that were stable in r²SCAN or might become so, and the hybrid hasn't tested any other charge. The valence-band top is the perfect cell's highest level, moved by r²SCAN's step from its k-point to the true top, and the gap of 0.7 eV is HSE06's by our DFT code.", "As the Fermi level rises through the gap, the defect's charge goes from +1 to 0. (+1/0) isn't settled: at a charge of 0, not every starting structure settled in the search for a distortion that traps its electron. It isn't known whether the defect can turn negative.", "Counting from the valence-band top, the study from r²SCAN's energies, in the same gap, has (+1/0) not settled.", "At a charge of +1, it has 4 S at 2.44 Å, where Cu had 4 S at 2.30 Å.", "In HSE06 some of the charge is in a band at a charge of 0, so that state is left out.", "At a charge of −1 the extra electrons spread widely from each of the search's usual starting structures that settled in PBEsol, whose conduction band lies too low. So four distorted starting structures were relaxed again at a k-point where that band lies 0.16 eV higher. None gave a settled structure with those electrons localised in the gap. A DX centre isn't ruled out.", "These further numbers aren't settled. A state at a charge of 0 isn't counted, since some of the charge is in a band. If it is counted, then by HSE06's own states, at +1 and 0, (+1/0) lies 0.57 eV inside the conduction band. The energy of so spread an electron depends on the cell. At its one k-point, the perfect crystal's lowest empty level lies 0.65 eV above the conduction-band bottom, and the electron gains up to 0.13 eV by exchange with itself.", "In r²SCAN the crystal's bands meet or nearly do, so its step to the valence-band top is rough."]}, "run_times": {"this_property": ["Our DFT code, r²SCAN single point (8 atoms, 75 k-points): 9 s on 4 vCPUs (AMD EPYC).", "Our DFT code, HSE06 single point with band energies, 2 runs (8 atoms, 5×5×5 k-mesh): 37 s (bands at 2 k-points) and 1.8 min (bands at 3 k-points) on 16 vCPUs (AMD EPYC).", "Our DFT code, HSE06 single point (8 atoms, 5×5×5 k-mesh): 39 s on 16 vCPUs (AMD EPYC).", "Our DFT code, r²SCAN single point with band energies (8 atoms, 147 k-points, bands at 4 k-points): 6 s on 4 vCPUs (AMD EPYC 9R45).", "Our DFT code, r²SCAN DFPT permittivity and Born charges with their ground state (8 atoms, 75 k-points): 9.4 min on 4 vCPUs (Intel Xeon 6975P-C).", "Our DFT code, r²SCAN DFPT Γ-point phonons with their ground state (8 atoms, 75 k-points): 47 min on 4 vCPUs (Intel Xeon Platinum 8259CL).", "pydefect, finite-size charge corrections, 10 runs: 2 to 3 s each on 4 vCPUs, summing to 21 s.", "Its runs, timed or not, include those on the perfect crystal, and the semilocal search for the defect's structures."]}}